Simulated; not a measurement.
{"formula": "MgNi9Ge2", "space_group": "P4/mmm", "property": "Bader charges", "method": {"name": "r²SCAN, with Bader's analysis of the density", "program": "our DFT code", "known_error": "In our tests on over 100 crystals, our DFT code's and VASP's mean charges of an element differed by 0.01 e in the median, and by about 0.3 e at most, in perchlorates, where our DFT code's match a calculation with all the electrons."}, "notes": ["Sites are numbered by element in the order of the structure's list, and are given only where an element's atoms differ by 0.05 e or more.", "A Bader charge is not an oxidation state: in a salt it's usually smaller, and in an alloy it also counts how the atoms share the space.", "Our own script averages the atoms' charges, and gives any maximum of the density on a bond between two like atoms of a non-metal or metalloid to those atoms.", "Electrons between the atoms, as in an electride, count as an atom's unless the density has a maximum there.", "The remaining notes are on the crystal's structure and ground state.", "r²SCAN can give a metal moments that are too large, or that the real one lacks, and can choose the wrong order."], "caution": "The crystal's structure or ground state is in some doubt; see the notes after the results.", "structure": {"cell": {"a": 3.56, "c": 10.66}, "sites": [["Mg", "1a", 0, 0, 0], ["Ni", "1c", 0.5, 0.5, 0], ["Ni", "2e", 0, 0.5, 0.5], ["Ni", "2h", 0.5, 0.5, 0.3376], ["Ni", "4i", 0, 0.5, 0.1732], ["Ge", "2g", 0, 0, 0.3334]], "relaxed_in": "r²SCAN", "starting_structure": "a calculated one from the Alexandria database"}, "values": {"mean_charges_e": {"Mg": 1.59, "Ni": -0.22, "Ge": 0.21}, "charges_of_unlike_sites_e": {"Ni1": -0.52, "Ni2": -0.07, "Ni3": -0.07, "Ni4": -0.3}, "mean_basin_volumes_Å3": {"Mg": 4.8, "Ni": 11.7, "Ge": 12.3}}, "ground_state": {"method": "r²SCAN", "program": "our DFT code", "energy_above_hull_meV_per_atom": 39, "magnetic_order": "ferromagnetic", "kind_of_order_is_decided_in_this_method": false}, "notes_on_the_results": {"notes": ["The remaining notes are on the crystal's structure and ground state.", "The magnetic order is undecided, since the lowest states are too close to rank with confidence."]}, "run_times": {"this_property": ["Our DFT code, r²SCAN single point with Bader charges (12 atoms, 784 k-points, spin-polarised): 34 s on 16 vCPUs (AMD EPYC)."]}}